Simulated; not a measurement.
{"formula": "Ba3Ho2P4S16", "space_group": "Pbcn", "property": "relaxed structure and ground state", "method": {"name": "PBE+D3", "program": "our DFT code", "in_general": "The crystal is relaxed with density functional theory in our DFT code, a plane-wave PAW code, using PBE+D3, with spin. That is PBE, a GGA functional, with the D3(BJ) correction for dispersion forces. DFT starts from a learned potential's guess (PET-MAD or PET-OMat) where that lies near the starting structure, and from the starting structure too where the guess goes far. A few collinear magnetic orders are tried wherever a moment survives, and the relaxation keeps the starting symmetry unless such an order lowers it. All this is at 0 K, for perfectly ordered crystals, without zero-point energy, spin–orbit coupling or a Hubbard U.", "caveats": ["Holding 4f in the core can leave false steps in formation energy against La and Lu, which keep it in the valence. We haven't measured them in PBE+D3. A frozen 4f shell overstates the lanthanides' contraction. In our r²SCAN tests against measured cells, insulators' volumes were typically 2% too large with Pr or Nd and 1 to 2% too small with Dy to Tm, against 0.5% too large with Y, La or Lu.", "Our PAW files hold the 4f electrons of Ho in the core, as those of a trivalent ion, so its 4f moments and levels are left out unless a method treats that shell by name."]}, "notes": ["Ho is calculated as trivalent, with its 4f electrons held in the core, so their moment and levels are left out. Its PAW file is pslibrary's, regenerated by Quantum ESPRESSO 7.5's atomic code with an added f projector that was set by agreement with VASP.", "Holding 4f in the core can leave false steps in formation energy against La and Lu, which keep it in the valence. We haven't measured them in PBE+D3. A frozen 4f shell overstates the lanthanides' contraction. In our r²SCAN tests against measured cells, insulators' volumes were typically 2% too large with Pr or Nd and 1 to 2% too small with Dy to Tm, against 0.5% too large with Y, La or Lu."], "values": {"volume_Å3_per_atom": 24.12, "density_g_per_cm3": 3.8, "formation_energy_eV_per_atom": -1.248, "band_gap_eV": 2.29, "least_direct_gap_eV": 2.3, "magnetic_order_without_4f_moments": "none"}, "structure": {"cell": {"a": 18.942, "b": 10.181, "c": 12.509}, "sites": [["Ba", "4c", 0, 0.1185, 0.25], ["Ba", "8d", 0.2277, 0.2133, 0.6134], ["Ho", "8d", 0.0738, 0.3715, 0.8879], ["P", "8d", 0.1029, 0.4947, 0.1401], ["P", "8d", 0.1309, 0.0592, 0.9531], ["S", "8d", 0.0146, 0.3863, 0.0989], ["S", "8d", 0.0302, 0.1188, 0.9157], ["S", "8d", 0.0687, 0.3169, 0.6697], ["S", "8d", 0.1468, 0.0673, 0.1171], ["S", "8d", 0.15, 0.1227, 0.395], ["S", "8d", 0.1529, 0.4323, 0.2725], ["S", "8d", 0.1698, 0.4952, 0.5131], ["S", "8d", 0.1932, 0.2072, 0.887]], "relaxed_in": "PBE+D3", "starting_structure": "a measured one from the Crystallography Open Database", "before_relaxation": {"space_group": "Pbcn", "cell": {"a": 19.088, "b": 10.248, "c": 12.565}, "sites": [["Ba", "4c", 0, 0.1194, 0.25], ["Ba", "8d", 0.2275, 0.2105, 0.6114], ["Ho", "8d", 0.0733, 0.372, 0.8869], ["P", "8d", 0.1023, 0.4949, 0.1396], ["P", "8d", 0.131, 0.0621, 0.9515], ["S", "8d", 0.0157, 0.3869, 0.0988], ["S", "8d", 0.0315, 0.1194, 0.9145], ["S", "8d", 0.0691, 0.3194, 0.6691], ["S", "8d", 0.1469, 0.0697, 0.113], ["S", "8d", 0.1502, 0.1173, 0.3942], ["S", "8d", 0.1522, 0.4328, 0.2698], ["S", "8d", 0.1677, 0.494, 0.5137], ["S", "8d", 0.1921, 0.2078, 0.8853]]}}, "measured": ["The calculation began from the structure of COD 4000673 (Klawitter et al., Chemistry of Materials, 2005, doi:10.1021/cm051860n)."], "notes_on_the_results": {"notes": ["Relaxed Ba₃Ho₂P₄S₁₆: space group Pbcn, 100 atoms in the primitive cell, 24.12 Å³ per atom, 3.80 g/cm³", "Neighbours: Ba1 has 8 S at 3.23 to 3.37 Å [distorted BaS₈ cube]. Ba2 has 9 S at 3.21 to 3.48 Å. Ho has 8 S at 2.72 to 2.99 Å. P1 and P2 have 4 S at 2.01 to 2.09 Å. S1 and S3 have 1 P at 2.06 to 2.07 Å, 2 Ho at 2.79 to 2.99 Å and 1 Ba at 3.27 to 3.33 Å. S2 and S6 have 1 P at 2.01 to 2.06 Å, 1 Ho at 2.72 to 2.88 Å and 1 Ba at 3.23 to 3.36 Å. S4 has 1 P at 2.08 Å and 3 Ba (1 at 3.24, 1 at 3.26 and 1 at 3.28 Å). S5 has 1 P at 2.02 Å and 2 Ba at 3.24 and 3.37 Å. S7 and S8 have 1 P at 2.03 to 2.09 Å, 1 Ho at 2.76 to 2.81 Å and 2 Ba at 3.21 to 3.48 Å. The shortest Ba–P distance is 3.81 Å.", "Formation energy: −1.248 eV per atom, from bcc Ba (space group Im-3m), hcp Ho (space group P6_3/mmc), black P (space group Cmce; measured enthalpies usually start from red P or else from white P, which lies higher) and orthorhombic S₈ (space group Fddd).", "Magnetism: no moments survive from a start with parallel spins. Ho's 4f moment is left out, since its 4f electrons are held in the core.", "Band gap (PBE+D3): 2.29 eV, indirect, from Γ to a point near k = (0, 0.25, 0.25). At their nearest, the two edges' k-points lie 0.20 Å⁻¹ apart. The least direct gap is 2.30 eV, at a point near k = (0, 0, 0.17). Here k is in the reciprocal axes of the conventional cell."]}, "run_times": {"this_calculation": ["The learned potential PET-OMat, first guess at the structure, which DFT may not use (100 atoms): 23 s on 4 vCPUs (AMD EPYC).", "Our DFT code, PBE+D3 single point, 2 runs (100 atoms): 59 s (4 k-points, spin-polarised) and 60 s (16 k-points) on 16 vCPUs (AMD EPYC).", "Our DFT code, PBE+D3 relaxation (100 atoms, 4 k-points, 10 steps): 3.6 min on 16 vCPUs (AMD EPYC).", "Our DFT code, PBE+D3 single point with band energies, 2 runs (100 atoms, 4 k-points): 3.7 min (bands at 20 k-points) and 13 min (bands at 37 k-points) on 16 vCPUs (AMD EPYC).", "s-dftd3, D3 dispersion energies at several volumes (100 atoms): 1 s on 4 vCPUs (Intel Xeon).", "Together these used 5.9 vCPU-hours."]}}